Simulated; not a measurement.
{"formula": "AgAlGeO4", "space_group": "I-4", "property": "Pockels effect", "method": {"name": "r²SCAN perturbation theory for χ⁽²⁾, the Raman tensors, the Born charges and the vibrations at Γ, in a clamped cell at 0 K and at low optical frequency", "program": "The DFT code, with our own scripts for combining those by Veithen, Gonze and Ghosez's formula", "known_error": "In our tests on ten bulk crystals with gaps over 1.5 eV in r²SCAN, a main entry was typically 16% from the measured one and 0.6 to 1.3 times it, but three or four times off against films of AlN and GaN, and other entries were rougher."}, "notes": ["r is in Voigt's notation, with x, y and z along a, b and c. Symmetry gives the entries that aren't listed, and all change sign in the inverted crystal.", "Each largest value is over all polarisations of the light and directions of the field. The field's sense, which isn't given, is the one that makes r positive, and its parts' signs follow that.", "A field E changes the refractive index n by −n³rE/2.", "The remaining notes are on the crystal's structure and ground state.", "r²SCAN puts Cu's and Ag's filled d levels too high, so such a compound's gap is typically 0.8 to 1.5 eV too narrow, and can close."], "values": {"largest_r_pm_per_V": 2.52, "largest_n3r_pm_per_V": 13.4, "largest_n3r_over_the_permittivity_along_the_field_pm_per_V": 1.69, "of_the_largest_r": {"light_polarised": "at θ = 90° from z and φ = −5° from x", "field": "along c", "electrons_part_pm_per_V": 0.23, "ions_part_pm_per_V": 2.29, "clamped_permittivity_along_the_field": 7.95, "vibrations_that_give_most": [{"frequency_cm-1": 72, "part_pm_per_V": 2.06, "kinetic_energy": "60% on Ag, 17% on O and 15% on Ge"}]}, "of_the_largest_n3r_over_the_permittivity": {"light_polarised": "at θ = 80° from z and φ = −5° from x", "field": "at θ = 20° from z and φ = −13° from x", "refractive_index": 1.745, "r_pm_per_V": 2.45, "electrons_part_pm_per_V": 0.23, "ions_part_pm_per_V": 2.22, "clamped_permittivity_along_the_field": 7.72, "vibrations_that_give_most": [{"frequency_cm-1": 72, "part_pm_per_V": 1.87, "kinetic_energy": "60% on Ag, 17% on O and 15% on Ge"}]}, "r_pm_per_V": {"r13": 2.48, "r51": 1.25, "r63": -0.42, "r41": -0.41}, "electrons_parts_pm_per_V": {"r13": 0.21, "r51": 0.21, "r63": -0.1, "r41": -0.1}, "ions_parts_pm_per_V": {"r13": 2.27, "r51": 1.04, "r63": -0.32, "r41": -0.31}, "refractive_indices_for_light_polarised": {"across c": 1.745, "along c": 1.744}}, "structure": {"cell": {"a": 5.059, "c": 7.82}, "sites": [["Ag", "2a", 0, 0, 0], ["Al", "2b", 0, 0, 0.5], ["Ge", "2c", 0, 0.5, 0.25], ["O", "8g", 0.1417, 0.2533, 0.3764]], "relaxed_in": "r²SCAN", "starting_structure": "a calculated one from the Alexandria database"}, "ground_state": {"method": "r²SCAN", "program": "dft", "energy_above_hull_meV_per_atom": 63, "magnetic_order": "none"}, "notes_on_the_results": {"notes": ["The electrons' response keeps r²SCAN's own gap, which is about 2.2 eV on its k-mesh, though a mesh can miss the band edges. The cell is clamped, as above its acoustic resonances, so the part that a piezoelectric strain adds is left out.", "The product n³r is largest for about the same light and field as r."]}, "run_times": {"this_property": ["r²SCAN DFPT Raman tensors and χ⁽²⁾ with their ground state (7 atoms, 5×5×5 k-mesh, further k-points of its own for the field's response): 86 s on 16 vCPUs (Intel Xeon).", "r²SCAN DFPT Γ-point phonons, permittivity and Born charges with their ground state (7 atoms, 144 k-points, further k-points of its own for the field's response): 38 s on 16 vCPUs (Intel Xeon).", "Together these used 33 vCPU-minutes."]}}